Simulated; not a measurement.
{"formula": "Sc4TiN4", "space_group": "I4/m", "property": "shifts of the vibrations at Γ with pressure", "method": {"name": "harmonic modes at Γ, from force constants by perturbation theory in r²SCAN, in cells with 2% less and more volume, with the shape and atoms relaxed", "program": "The DFT code, with our own scripts for the modes and their slopes", "known_error": "In our only test on a metal, Sb, the slope was nearly twice the measured one, while in 14 insulators without moments, half of 62 measured slopes, all under 10 cm⁻¹ per GPa, were met within 0.4."}, "notes": ["A Grüneisen parameter is −d ln ν/d ln V, and a slope is that times the frequency over the bulk modulus, both at zero pressure and 0 K.", "In our tests on 20 non-magnetic metals in r²SCAN, 1.5 times the k-points along each axis changed the highest line's Grüneisen parameter by 3% or less in 18, and by 10 and 14% in the other two.", "In our tests, two codes' Grüneisen parameters differed by up to 0.15 for lines above 170 cm⁻¹, and mostly by up to 0.4 for those from 90 to 150, and none under 90 was compared.", "The k-points can move a metal's low modes far: in our tests a denser mesh raised one by half in one metal, and made a large imaginary one real in another."], "caution": "Some of these results are doubtful; see the notes after them.", "structure": {"cell": {"a": 7.015, "c": 4.5}, "sites": [["Sc", "8h", 0.1901, 0.3911, 0], ["Ti", "2a", 0, 0, 0], ["N", "8h", 0.0957, 0.7103, 0]], "relaxed_in": "r²SCAN", "starting_structure": "a calculated one from the Alexandria database"}, "values": {"highest_mode_slope_cm-1_per_GPa": 3.1, "highest_mode_gruneisen_parameter": 0.91, "least_gruneisen_parameter_of_modes_from_50_cm-1": 0.91, "modes": [{"frequency_cm-1": 240, "symmetry": "Au", "allowed_in": "infrared", "gruneisen_parameter": 1.11, "slope_cm-1_per_GPa": 1.5, "kinetic_energy_and_motion": "Ti 82%, Sc 16%"}, {"frequency_cm-1": 252, "symmetry": "Eu", "allowed_in": "infrared", "gruneisen_parameter": 2.16, "slope_cm-1_per_GPa": 3.1, "kinetic_energy_and_motion": "Sc 52%, Ti 47%"}, {"frequency_cm-1": 268, "symmetry": "Ag", "allowed_in": "Raman", "gruneisen_parameter": 1.45, "slope_cm-1_per_GPa": 2.2, "kinetic_energy_and_motion": "Sc 99%"}, {"frequency_cm-1": 276, "symmetry": "Bg", "allowed_in": "Raman", "gruneisen_parameter": 0.97, "slope_cm-1_per_GPa": 1.5, "kinetic_energy_and_motion": "Sc 95%"}, {"frequency_cm-1": 290, "symmetry": "Eg", "allowed_in": "Raman", "gruneisen_parameter": 0.92, "slope_cm-1_per_GPa": 1.5, "kinetic_energy_and_motion": "Sc 96%"}, {"frequency_cm-1": 298, "symmetry": "Bu", "allowed_in": "neither Raman nor infrared", "gruneisen_parameter": 1.09, "slope_cm-1_per_GPa": 1.9, "kinetic_energy_and_motion": "Sc 97%"}, {"frequency_cm-1": 337, "symmetry": "Ag", "allowed_in": "Raman", "gruneisen_parameter": 1.11, "slope_cm-1_per_GPa": 2.1, "kinetic_energy_and_motion": "Sc 97%"}, {"frequency_cm-1": 340, "symmetry": "Bg", "allowed_in": "Raman", "gruneisen_parameter": 1.72, "slope_cm-1_per_GPa": 3.3, "kinetic_energy_and_motion": "Sc 88%"}, {"frequency_cm-1": 351, "symmetry": "Eu", "allowed_in": "infrared", "gruneisen_parameter": 1.28, "slope_cm-1_per_GPa": 2.5, "kinetic_energy_and_motion": "Sc 63%, Ti 30%"}, {"frequency_cm-1": 409, "symmetry": "Eu", "allowed_in": "infrared", "gruneisen_parameter": 1.84, "slope_cm-1_per_GPa": 4.3, "kinetic_energy_and_motion": "N 78%, Sc 17%; stretches Ti–N and Sc–N"}, {"frequency_cm-1": 419, "symmetry": "Bg", "allowed_in": "Raman", "gruneisen_parameter": 1.26, "slope_cm-1_per_GPa": 3.0, "kinetic_energy_and_motion": "N 87%; stretches Ti–N and Sc–N"}, {"frequency_cm-1": 438, "symmetry": "Bu", "allowed_in": "neither Raman nor infrared", "gruneisen_parameter": 1.87, "slope_cm-1_per_GPa": 4.7, "kinetic_energy_and_motion": "N 97%; stretches Sc–N"}, {"frequency_cm-1": 449, "symmetry": "Au", "allowed_in": "infrared", "gruneisen_parameter": 1.98, "slope_cm-1_per_GPa": 5.0, "kinetic_energy_and_motion": "N 79%, Sc 20%; stretches Sc–N"}, {"frequency_cm-1": 452, "symmetry": "Eg", "allowed_in": "Raman", "gruneisen_parameter": 1.83, "slope_cm-1_per_GPa": 4.7, "kinetic_energy_and_motion": "N 96%; stretches Sc–N"}, {"frequency_cm-1": 495, "symmetry": "Ag", "allowed_in": "Raman", "gruneisen_parameter": 1.51, "slope_cm-1_per_GPa": 4.2, "kinetic_energy_and_motion": "N 99%"}, {"frequency_cm-1": 555, "symmetry": "Ag", "allowed_in": "Raman", "gruneisen_parameter": 1.06, "slope_cm-1_per_GPa": 3.3, "kinetic_energy_and_motion": "N 97%; stretches Sc–N"}, {"frequency_cm-1": 576, "symmetry": "Eu", "allowed_in": "infrared", "gruneisen_parameter": 0.95, "slope_cm-1_per_GPa": 3.1, "kinetic_energy_and_motion": "N 94%; stretches Sc–N"}, {"frequency_cm-1": 600, "symmetry": "Bg", "allowed_in": "Raman", "gruneisen_parameter": 0.91, "slope_cm-1_per_GPa": 3.1, "kinetic_energy_and_motion": "N 97%; stretches Sc–N"}], "bulk_modulus_GPa": 176, "percent_change_of_axes_for_1_percent_of_volume": {"a": 0.34, "c": 0.33}}, "ground_state": {"method": "r²SCAN", "program": "dft", "energy_above_hull_meV_per_atom": 69, "magnetic_order": "none"}, "notes_on_the_results": {"notes": ["If it's really a metal, free electrons largely hide the infrared lines.", "A separate calculation of its harmonic spectrum, by frozen waves, found no imaginary mode at its own wavevectors."]}, "run_times": {"this_property": ["r²SCAN relaxation in a fixed cell, 5 runs (9 atoms, 864 k-points): from 12 s (2 steps) to 23 s (3 steps) on 16 vCPUs (Intel Xeon), summing to 80 s.", "r²SCAN DFPT Γ-point phonons with their ground state, 3 runs (9 atoms, 864 k-points): 8.5 to 13 min each on 16 vCPUs (Intel Xeon), summing to 31 min.", "Together these used 8.7 vCPU-hours."]}}